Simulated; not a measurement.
{"formula": "RhNbO4", "space_group": "I4_1md", "property": "band gap", "method": {"name": "HSE06, without phonons or spin–orbit coupling, but for the values that name the coupling", "program": "dft"}, "notes": ["If this gap lies between the filled and the empty d levels of Rh, excitations within that shell can absorb light far below it.", "HSE06's band edges were sought on its k-mesh, at points where the ground state's bands lie at or near their edges, and where its own levels pointed to a narrower gap. So a place that symmetry doesn't fix is usually taken from those bands, and is only rough.", "Coordinates of k are in the reciprocal axes of the conventional cell."], "caution": "The crystal's structure or ground state is in some doubt; see the notes after the results.", "values": {"band_gap_eV": 2.52, "gap_type": "direct", "valence_top_at": "near k = (0, 0, 0.71)", "conduction_bottom_at": "near k = (0, 0, 0.71)", "least_direct_gap_eV": 2.52, "band_gap_with_spin_orbit_eV": 2.5}, "structure": {"cell": {"a": 6.702, "c": 5.99}, "sites": [["Rh", "4a", 0, 0, 0], ["Nb", "4a", 0, 0, 0.4831], ["O", "8b", 0, 0.1955, 0.7423], ["O", "8b", 0, 0.2043, 0.2599]], "relaxed_in": "r²SCAN", "starting_structure": "a calculated one from the Materials Project"}, "ground_state": {"method": "r²SCAN", "program": "dft", "energy_above_hull_meV_per_atom": 12, "band_gap_eV": 1.23, "magnetic_order": "none"}, "notes_on_the_results": {"notes": ["The gap with spin–orbit coupling is HSE06's, less the 0.02 eV that the coupling takes from the gap in r²SCAN on this structure.", "The remaining notes are on the crystal's structure and ground state.", "The crystal lies 12 meV per atom above another structure of this formula, one from our own calculations in space group P-42_1m."], "on_the_method": {"known_error": "In our tests on 13 compounds of Ru, Rh or Os without moments, to which it gave under 2.3 eV, HSE06's gap was always wider than the measured one, by 0.35 eV on average."}}, "run_times": {"this_property": ["HSE06 single point with band energies (12 atoms, 5×5×5 k-mesh, bands at 7 k-points): 35 s on 16 vCPUs (Intel Xeon 6975P-C).", "r²SCAN+SOC single point with band energies (12 atoms, 4×4×4 k-mesh, with a search for the band edges over many further k-points): 13 s on 16 vCPUs (AMD EPYC).", "Together these used 13 vCPU-minutes.", "Of these, the runs added for a study of the band edges with spin–orbit coupling (methods run: r²SCAN+SOC) used 3.5 vCPU-minutes.", "A calculation may also rest on runs that weren't added for it."]}}